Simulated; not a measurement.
{"formula": "Zn3In4", "space_group": "P6/mmm", "property": "electric field gradients and quadrupole couplings", "method": {"name": "r²SCAN", "program": "dft", "known_error": "In our tests on 74 crystals, 83 quadrupole couplings of various elements lay typically 10% from the measured ones, and within 25% four times in five, though small ones can be far off."}, "notes": ["The gradients are for atoms at rest. Vzz is the tensor's principal value of largest size. A coupling is the size of eQVzz/h, for the isotope's tabulated quadrupole moment Q (Stone, IAEA, INDC(NDS)-0833, 2021). A site's number counts its element's sites in the structure's order.", "Spin–orbit coupling is left out, which can move the gradients at and beside In. In our tests it moved some heavy elements' by next to nothing, and Bi's in Bi₂Se₃ by over half."], "caution": "Some of these results are doubtful; see the notes after them.", "values": {"sites": {"Zn": {"Vzz_1e21_V_per_m2": 6.13, "asymmetry": 0.82, "isotope": "67Zn", "quadrupole_coupling_size_MHz": 18.1, "highest_NQR_line_MHz": 4.93}, "In1": {"Vzz_1e21_V_per_m2": 10.7, "asymmetry": 0.0, "Vzz_axis": "along c", "isotope": "115In", "quadrupole_coupling_size_MHz": 200, "highest_NQR_line_MHz": 33.3}, "In2": {"Vzz_1e21_V_per_m2": 1.88, "asymmetry": 0.0, "Vzz_axis": "along c (towards a neighbouring In)", "isotope": "115In", "quadrupole_coupling_size_MHz": 35.0, "highest_NQR_line_MHz": 5.84}}}, "structure": {"cell": {"a": 5.168, "c": 6.512}, "sites": [["Zn", "3f", 0.5, 0, 0], ["In", "2d", "1/3", "2/3", 0.5], ["In", "2e", 0, 0, 0.2483]], "relaxed_in": "r²SCAN", "starting_structure": "a calculated one from the Alexandria database"}, "ground_state": {"method": "r²SCAN", "program": "dft", "energy_above_hull_meV_per_atom": 76, "magnetic_order": "none"}, "notes_on_the_results": {"notes": ["At In1, a coarser mesh of k-points changes the gradient by 6%.", "At In2, a coarser mesh of k-points changes the gradient by 13%.", "By Löwdin's projections, In1's p orbital along the axis of Vzz holds 0.66 electrons, and the two across it 0.64 each on average; In2's p orbital along the axis of Vzz holds 0.66 electrons, and the two across it 0.78 each on average. These counts move charge from anions to cations, so they compare only between sites with like neighbours, and to about 0.03 electron. In our tests an imbalance of under 0.2 electron followed the gradient poorly.", "At Zn, a coarser mesh of k-points may change the gradient by up to a quarter, or by 0.04 × 10²¹ V/m² where it is small.", "Where the asymmetry is near 1, Vzz's sign and axis say little."]}, "run_times": {"this_property": ["r²SCAN single point with electric field gradients (7 atoms, 3,328 k-points): 9 s on 16 vCPUs (AMD EPYC).", "r²SCAN single point with electric field gradients (7 atoms, 1,440 k-points): 15 s on 4 vCPUs (AMD EPYC).", "r²SCAN single point (7 atoms, 800 k-points): 13 s on 4 vCPUs (AMD EPYC).", "Together these used 4.3 vCPU-minutes."]}}